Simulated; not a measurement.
{"formula": "Cs8I4Br3", "space_group": "C2/m", "property": "orbital make-up of the electronic states", "method": {"name": "r²SCAN+rVV10, with Löwdin's projections of the states", "program": "our DFT code", "known_error": "In our tests on 61 crystals, our DFT code and VASP agreed within 0.05 eV on a centre and 1 point on a share nine times in ten, but another choice of orbitals often changes a share by 10 to 60% of itself, and typically moves a centre by 0.1 eV, or by 0.3 for an early metal's d and 0.7 for a metal's p."}, "notes": ["Our DFT code projects the states on free atoms' orbitals, made orthogonal by Löwdin's method, and our own script averages over energy, so counts and shares are approximate.", "A shell's centre is the mean energy of the middle 80% of its filled states, over all its element's atoms, and its marks are the means around their 10% and 90% points. Its count includes its share of the bonds, so a formally empty shell has one too.", "Energies are from the valence-band top, and states are counted down to −17 eV. A shell may have gaps between its marks, so its centre is a mean and needn't be a level. Weight in a distant band can pull a mark far out, and the centre too.", "The shares of the highest filled and the lowest empty state are means over any states that are degenerate with them. Those within 0.3 eV can differ, since a flatter band nearby can outweigh that state.", "The empty d shell of Cs isn't projected on, so the other atoms' shares take in part of that weight.", "These states are calculated without spin–orbit coupling, which would split Br 4p, Cs 5p and I 5p.", "The remaining notes are on the crystal's structure and ground state.", "r²SCAN+rVV10 can choose the wrong magnetic order, or give one to a crystal that really has none."], "caution": "Some of these results are doubtful; see the notes after them.", "structure": {"cell": {"a": 14.968, "b": 14.963, "c": 10.598, "beta": 135.09}, "sites": [["Cs", "4g", 0, 0.2549, 0], ["Cs", "4h", 0, 0.244, 0.5], ["Cs", "4i", 0.2487, 0, 0.509], ["Cs", "4i", 0.2486, 0, 0.9873], ["I", "2a", 0, 0, 0], ["I", "2d", 0, 0.5, 0.5], ["I", "4e", 0.25, 0.25, 0], ["Br", "2c", 0, 0, 0.5], ["Br", "4f", 0.25, 0.25, 0.5]], "relaxed_in": "r²SCAN+rVV10", "starting_structure": "a calculated one from the Alexandria database"}, "values": {"filled_shells": {"Cs 5p": {"electrons_per_atom": 6.0, "centre_eV": -10.55, "lower_mark_eV": -10.7, "upper_mark_eV": -10.5}, "I 5p": {"electrons_per_atom": 5.8, "centre_eV": -4.09, "lower_mark_eV": -4.5, "upper_mark_eV": -3.9}, "Br 4p": {"electrons_per_atom": 5.8, "centre_eV": -4.36, "lower_mark_eV": -4.6, "upper_mark_eV": -4.1}}, "shares_within_0.3_eV_of_the_valence_band_top_percent": {"I 5p": 3, "Br 4p": 1, "the rest": 95}, "shares_within_0.3_eV_of_the_conduction_band_bottom_percent": {"I 5p": 3, "Br 4p": 1, "the rest": 96}, "shares_of_the_highest_filled_state_percent": {"I 5p": 5, "Br 4p": 1, "the rest": 94}, "shares_of_the_lowest_empty_state_percent": {"I 5p": 2, "Br 4p": 1, "the rest": 97}}, "ground_state": {"method": "r²SCAN+rVV10", "program": "our DFT code", "energy_above_hull_meV_per_atom": 61, "magnetic_order": "antiferromagnetic"}, "notes_on_the_results": {"notes": ["The highest energy at which Cs 5p holds most of the states is −10.38 eV, and the next band begins 5.60 eV above that.", "The rest of the states lies in shells that aren't named, such as most elements' outer s, or in no orbital, as between the atoms. At the valence-band top and conduction-band bottom it is so large that the named shells are a poor description. Most metals' empty p shells aren't projected on, so their neighbours' counts and shares take in part of that weight.", "The remaining notes are on the crystal's structure and ground state.", "Each spin is spread over several atoms or lies between them. The spin density's absolute value adds up to 0.97 μB per formula unit, and the moments within atomic spheres, without their signs, to 0.12. The state that counts as parallel spins has a net moment of 1.00 μB per formula unit."]}, "run_times": {"this_property": ["Our DFT code, r²SCAN+rVV10 single point with density of states (30 atoms, 3×3×3 k-mesh, 144-point k-mesh for the density of states, spin-polarised): 17 min on 16 vCPUs (Intel Xeon)."]}}